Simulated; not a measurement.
{"formula": "Sc3RuGe3", "space_group": "C2/m", "property": "orbital make-up of the electronic states", "method": {"name": "r²SCAN, with Löwdin's projections of the states", "program": "our DFT code", "known_error": "In our tests on 61 crystals, our DFT code and VASP agreed within 0.05 eV on a centre and 1 point on a share nine times in ten, but another choice of orbitals often changes a share by 10 to 60% of itself, and typically moves a centre by 0.1 eV, or by 0.3 for an early metal's d and 0.7 for a metal's p."}, "notes": ["Our DFT code projects the states on free atoms' orbitals, made orthogonal by Löwdin's method, and our own script averages over energy, so counts and shares are approximate.", "A shell's centre is the mean energy of the middle 80% of its filled states, over all its element's atoms, and its marks are the means around their 10% and 90% points. Its count includes its share of the bonds, so a formally empty shell has one too.", "Energies are from the Fermi level, and states are counted down to −12 eV, or −17 for Sc 3d, Ge 4s and Ge 4p. A shell may have gaps between its marks, so its centre is a mean and needn't be a level. Weight in a distant band can pull a mark far out, and the centre too.", "Densities of states are of both spins, and are converged to about 5%, except beside narrow peaks and in dips. Those at the Fermi level are averaged over about 0.1 eV, so beside a steep edge they take in its tail.", "The rest of the states lies in shells that aren't named, such as most elements' outer s, or in no orbital, as between the atoms. Most metals' empty p shells aren't projected on, so their neighbours' counts and shares take in part of that weight.", "The d shell of Sc is wide enough to take in part of the neighbours' states, so its weight in the filled states and at the Fermi level can be too high."], "structure": {"cell": {"a": 10.195, "b": 4.092, "c": 13.12, "beta": 110.07}, "sites": [["Sc", "4i", 0.0225, 0, 0.3766], ["Sc", "4i", 0.0987, 0, 0.921], ["Sc", "4i", 0.2374, 0, 0.2281], ["Ru", "4i", 0.256, 0, 0.5904], ["Ge", "4i", 0.3687, 0, 0.4519], ["Ge", "4i", 0.3732, 0, 0.9262], ["Ge", "4i", 0.4657, 0, 0.7641]], "relaxed_in": "r²SCAN", "starting_structure": "a calculated one from the Alexandria database"}, "values": {"filled_shells": {"Sc 3d": {"electrons_per_atom": 1.8, "centre_eV": -1.78, "lower_mark_eV": -5.9, "upper_mark_eV": -0.2}, "Ru 4d": {"electrons_per_atom": 7.5, "centre_eV": -2.43, "lower_mark_eV": -4.8, "upper_mark_eV": -0.8}, "Ge 4s": {"electrons_per_atom": 1.4, "centre_eV": -9.01, "lower_mark_eV": -10.9, "upper_mark_eV": -5.1}, "Ge 4p": {"electrons_per_atom": 3.1, "centre_eV": -3.09, "lower_mark_eV": -6.0, "upper_mark_eV": -1.0}}, "states_at_the_fermi_level_per_eV_per_atom": 0.41, "mean_states_per_eV_per_atom_in_ranges_from_the_fermi_level": {"−1.5 to 0 eV": 0.64, "−0.3 to 0 eV": 0.72, "0 to 0.3 eV": 0.43, "0 to 1.5 eV": 0.52}, "shares_at_the_fermi_level_percent": {"Sc 3d": 59, "Ge 4p": 18, "Ru 4d": 16, "Ge 4s": 1, "the rest": 6}, "states_at_the_fermi_level_per_eV_per_atom_of_its_element": {"Sc 3d": 0.56, "Ru 4d": 0.46, "Ge 4s": 0.012, "Ge 4p": 0.17}}, "ground_state": {"method": "r²SCAN", "program": "our DFT code", "energy_above_hull_meV_per_atom": 32, "magnetic_order": "none"}, "notes_on_the_results": {"notes": ["Within 1.5 eV of the Fermi level the density of states, per eV and atom and averaged over about 0.1 eV, is highest (0.82) at −0.25 eV. Within 1.5 eV of the Fermi level it is lowest (0.38) at +0.10 eV."]}, "run_times": {"this_property": ["Our DFT code, r²SCAN single point with density of states (14 atoms, 10×10×10 k-mesh, 18×18×18 k-mesh for the density of states): 3.0 min on 16 vCPUs (AMD EPYC)."]}}